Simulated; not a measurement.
{"series": "Fluorite oxides with 3 Mn on cation sites and 3 anion vacancies, in a cell of 32 formula units, stress-free", "what_changes": "the host", "about": "These values are gathered from the members' own records, and the series may have further members that aren't given here. A pair of members is compared in the methods that have both. The methods disagree on it if two put it in opposite orders, each by more than any stated margin, and it's otherwise too close to tell if one is within that margin. Signs are counted likewise. A percentage is null where the mean size is within the margin. Agreement between methods doesn't show that they're right.", "quantities": [{"quantity": "the monoclinic (P2₁/c) phase's energy over the polar phase's, in meV per formula unit", "methods_and_checks": ["DFT, from structures that the learned potential PET-MAD proposed. Each semilocal functional has its own relaxations, and any other method is a single point on those of r²SCAN+rVV10. The nearest checks against measurements follow, for r²SCAN+rVV10. The tetragonal phase's energy over the monoclinic's at 0 K, against the heats of that change in hot HfO2 and ZrO2: 28% too high on 2 values (mark 30%); the change is 98% off. This missed our marks. Whether the dopants with which one lab found a high remanent polarisation (Y, La, Sr, Ba, Nd, Sm and Er) favour polar over monoclinic HfO2, at 6.25%, more than those with a low one (Al, Ga, In, Mg, Co and Ni): 42 of 42 pairs go the right way. This met our marks. The order within either group wasn't tested. Which way HfO2's phases move with more Y, Sr, Ba, Mg or Ce, against experiment: 5 of 6 go the right way. This met our marks. The wrong one is Mg's."], "members": [{"member": "Hf0.5Zr0.5O2", "r²SCAN+rVV10": -29.6, "r²SCAN": -45.9, "PBEsol": -45.4, "LDA": -33.3, "HSE06": -56.6}, {"member": "HfO2", "note": "The polar phase isn't kept in LDA. Its own record lists a doubt. The cell that is listed as the polar phase is strongly distorted, and lies 34% of the way to the tetragonal phase.", "r²SCAN": -44.7, "PBEsol": -44.3, "HSE06": -51.0}, {"member": "ZrO2", "note": "Its own record lists a doubt. Of two searches for the stress-free polar phase, before any neutral vacancy was added, the less distorted cell was kept, which lay 20% of the way to another phase or variant. The other, at 28%, was 5 meV per formula unit lower in r²SCAN+rVV10.", "r²SCAN+rVV10": -22.6, "r²SCAN": -38.9, "PBEsol": -40.5, "LDA": -26.1, "HSE06": -53.1}]}, {"quantity": "the tetragonal (P4₂/nmc) phase's energy over the polar phase's, in meV per formula unit", "methods_and_checks": ["DFT, from structures that the learned potential PET-MAD proposed. Each semilocal functional has its own relaxations, and any other method is a single point on those of r²SCAN+rVV10. The nearest checks against measurements follow, for r²SCAN+rVV10. The tetragonal phase's energy over the monoclinic's at 0 K, against the heats of that change in hot HfO2 and ZrO2: 28% too high on 2 values (mark 30%); the change is 98% off. This missed our marks. Whether the dopants with which one lab found a high remanent polarisation (Y, La, Sr, Ba, Nd, Sm and Er) favour polar over monoclinic HfO2, at 6.25%, more than those with a low one (Al, Ga, In, Mg, Co and Ni): 42 of 42 pairs go the right way. This met our marks. The order within either group wasn't tested. Which way HfO2's phases move with more Y, Sr, Ba, Mg or Ce, against experiment: 5 of 6 go the right way. This met our marks. The wrong one is Mg's."], "members": [{"member": "Hf0.5Zr0.5O2", "note": "Its own record lists a doubt. The cell that is listed as tetragonal is so only on average. It has distorted with the cell's own period, and only 44% of the Hf and Zr that could have eight bonds keep them. An undistorted tetragonal phase would lie higher. In the tetragonal phase the DFT code warned of lower_energy_magnetic_state.", "r²SCAN+rVV10": -28.0, "r²SCAN": -24.9, "PBEsol": -24.4, "LDA": -31.3, "HSE06": -30.1}, {"member": "HfO2", "note": "The polar phase isn't kept in LDA. Its own record lists a doubt. The cell that is listed as the polar phase is strongly distorted, and lies 34% of the way to the tetragonal phase. The cell that is listed as tetragonal is so only on average. It has distorted with the cell's own period, and only 39% of the Hf and Zr that could have eight bonds keep them. An undistorted tetragonal phase would lie higher.", "r²SCAN": -6.4, "PBEsol": -11.2, "HSE06": -8.9}, {"member": "ZrO2", "note": "Its own record lists a doubt. Of two searches for the stress-free polar phase, before any neutral vacancy was added, the less distorted cell was kept, which lay 20% of the way to another phase or variant. The other, at 28%, was 5 meV per formula unit lower in r²SCAN+rVV10. In the tetragonal phase the DFT code warned of lower_energy_magnetic_state.", "r²SCAN+rVV10": -37.3, "r²SCAN": -30.5, "PBEsol": -31.9, "LDA": -48.0, "HSE06": -32.3}]}, {"quantity": "the polar phase's gap, in eV", "methods_and_checks": ["DFT, from structures that the learned potential PET-MAD proposed. Each semilocal functional has its own relaxations, and any other method is a single point on those of r²SCAN+rVV10. The gap counts a defect's level. The nearest checks against measurements follow. The HSE06 gap, against a film of Hf0.5Zr0.5O2: 6% too high on 1 value (mark 10%). This met our marks."], "members": [{"member": "Hf0.5Zr0.5O2", "r²SCAN+rVV10": 1.62, "r²SCAN": 1.76, "PBEsol": 0.87, "LDA": 0.45, "HSE06": 3.17}, {"member": "HfO2", "note": "The polar phase isn't kept in LDA. Its own record lists a doubt. The cell that is listed as the polar phase is strongly distorted, and lies 34% of the way to the tetragonal phase.", "r²SCAN+rVV10": 2.22, "r²SCAN": 2.29, "PBEsol": 1.43, "HSE06": 3.82}, {"member": "ZrO2", "note": "Its own record lists a doubt. Of two searches for the stress-free polar phase, before any neutral vacancy was added, the less distorted cell was kept, which lay 20% of the way to another phase or variant. The other, at 28%, was 5 meV per formula unit lower in r²SCAN+rVV10.", "r²SCAN+rVV10": 1.86, "r²SCAN": 1.98, "PBEsol": 1.21, "LDA": 0.87, "HSE06": 3.38}], "agreement": {"margin": 0.03, "all methods": {"on_each_member's_sign": {"agree": 3, "disagree": 0}, "on_each_pair's_order": {"agree": 3, "disagree": 0}}, "r²SCAN against r²SCAN+rVV10": {"on_each_member's_sign": {"agree": 3, "disagree": 0}, "on_each_pair's_order": {"agree": 3, "disagree": 0}, "mean_difference": 0.11, "mean_absolute_difference_as_percent_of_the_mean_size": 5.8, "mean_absolute_difference_in_changes_between_members_as_percent_of_their_mean_size": 11.7}, "PBEsol against r²SCAN+rVV10": {"on_each_member's_sign": {"agree": 3, "disagree": 0}, "on_each_pair's_order": {"agree": 3, "disagree": 0}, "mean_difference": -0.73, "mean_absolute_difference_as_percent_of_the_mean_size": 38.4, "mean_absolute_difference_in_changes_between_members_as_percent_of_their_mean_size": 23.3}, "HSE06 against r²SCAN+rVV10": {"on_each_member's_sign": {"agree": 3, "disagree": 0}, "on_each_pair's_order": {"agree": 3, "disagree": 0}, "mean_difference": 1.56, "mean_absolute_difference_as_percent_of_the_mean_size": 81.9, "mean_absolute_difference_in_changes_between_members_as_percent_of_their_mean_size": 13.3}, "LDA against r²SCAN+rVV10": {"on_each_member's_sign": {"agree": 2, "disagree": 0}, "on_each_pair's_order": {"agree": 1, "disagree": 0}, "mean_difference": -1.08, "mean_absolute_difference_as_percent_of_the_mean_size": 62.1, "mean_absolute_difference_in_changes_between_members_as_percent_of_their_mean_size": 75.0}}}, {"quantity": "the barrier on the lowest free path found, in meV per formula unit", "methods_and_checks": ["DFT, from structures that the learned potential PET-MAD proposed. Each semilocal functional has its own relaxations, and any other method is a single point on those of r²SCAN+rVV10. A barrier is its top over the starting state, so it leaves out the larger climb from any lower structure on the way. On a free path the rows of atoms needn't reverse in step, so its barrier depends on the cell's size. The main method is r²SCAN+rVV10. The other methods have only the saddle that is highest in the main one. Barriers have no measured values. The nearest checks against measurements follow, for r²SCAN+rVV10. The steepest slope of a uniform reversal's energy against its polarisation, on the route where it's least, against the coercive fields along c of (111) HfO2 films with Ce, Y or Zr: 7.7 times as large on 5 values (mark 50%). This missed our marks. Films switch by nuclei and moving walls."], "members": [{"member": "Hf0.5Zr0.5O2", "note": "No value, for a reason that its own record gives."}, {"member": "HfO2", "note": "The polar phase isn't kept in LDA. Not every route had a reversed state to search towards. Its own record lists a doubt. The cell that is listed as the polar phase is strongly distorted, and lies 34% of the way to the tetragonal phase. ", "r²SCAN": 51.2, "PBEsol": 52.0, "HSE06": 54.1}, {"member": "ZrO2", "note": "Its rows are in step at its top. Not every route had a reversed state to search towards. Its own record lists a doubt. Of two searches for the stress-free polar phase, before any neutral vacancy was added, the less distorted cell was kept, which lay 20% of the way to another phase or variant. The other, at 28%, was 5 meV per formula unit lower in r²SCAN+rVV10.", "r²SCAN+rVV10": 12.2, "r²SCAN": 12.1, "PBEsol": 10.7, "LDA": 8.3, "HSE06": 12.4}]}]}